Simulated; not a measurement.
{"formula": "Na3SmBr6", "space_group": "R-3", "property": "relaxed structure and formation energy", "method": {"name": "r²SCAN+rVV10", "program": "our DFT code", "known_error": "On compounds with a large volume per atom in our tests, it missed measured formation enthalpies by 0.06 eV per atom and volumes by 1.7% on average. Its competing phases and elements may have used any of our builds. Put on one zero, their energies agreed within 0.13 meV per atom in nine of ten, but about one magnetic run in fifty ended in another state."}, "notes": ["A learned potential took the relaxation's first steps, and DFT finished it. No distortion of lower symmetry was looked for, except any that an order of spins or orbitals brings, so the crystal may be unstable against one.", "The hull is built from a list of measured and predicted phases of these elements, in the same method. Most of those were relaxed by a learned potential and then loosely by DFT, which in a few left the potential's cell as it was.", "A label such as Na1 counts that element's sites, in the structure's order.", "The formation energy is relative to bcc Na, rhombohedral Sm and solid Br₂.", "Sm is calculated as trivalent, with its 4f electrons held in the core, so their moment and levels are left out. Its PAW file is pslibrary's, regenerated with an added f projector that was set by agreement with VASP.", "Holding 4f in the core leaves false steps in formation energy from one lanthanide to the next. The energy above the hull mostly cancels these steps. A frozen 4f shell overstates the lanthanides' contraction. In our r²SCAN tests against measured cells, insulators' volumes were typically 2% too large with Pr or Nd and 1 to 2% too small with Dy to Tm, against 0.5% too large with Y, La or Lu. Sm's empty 4f level may really lie below the conduction band, and narrow the gap.", "The gap in r²SCAN+rVV10 is usually too narrow, unless a real 4f level lies inside it."], "values": {"formation_energy_eV_per_atom": -1.909, "energy_above_hull_meV_per_atom": 38, "band_gap_eV": 4.83, "gap_is_direct": false, "least_direct_gap_eV": 4.94, "density_g_per_cm3": 3.75, "volume_Å3_per_atom": 30.98, "magnetic_order_without_4f_moments": "none", "dimensions_of_bonding": 3, "is_polar": false, "nearest_neighbours_Å": {"Sm–Br": 2.85, "Na–Br": 2.88}, "neighbours": {"Na1": "6 Br at 2.93 Å [NaBr₆ octahedron]", "Na2": "6 Br (3 at 2.88 and 3 at 3.08 Å) [NaBr₆ octahedron, angles 79 to 104°]", "Sm": "6 Br at 2.85 Å [SmBr₆ octahedron]", "Br": "1 Sm at 2.85 Å and 3 Na (1 at 2.88, 1 at 2.93 and 1 at 3.08 Å)"}, "shortest_distances_of_other_pairs_Å": {"Na–Sm": 3.8}, "lowest_mixture_of_other_formulas": [{"formula": "NaBr", "space_group": "Fm-3m", "share_of_atoms": 0.6, "formation_energy_eV_per_atom": -1.8, "structure_is_from": "the Materials Project"}, {"formula": "SmBr3", "space_group": "Cmcm", "share_of_atoms": 0.4, "formation_energy_eV_per_atom": -2.167, "structure_is_from": "the Materials Project"}], "energy_above_that_mixture_meV_per_atom": 38}, "structure": {"cell": {"a": 7.297, "c": 20.157}, "sites": [["Na", "3a", 0, 0, 0], ["Na", "6c", 0, 0, 0.3116], ["Sm", "3b", 0, 0, 0.5], ["Br", "18f", 0.0137, 0.3646, 0.252]], "relaxed_in": "r²SCAN+rVV10", "before_relaxation": {"source": "a calculated one from the Open Quantum Materials Database", "space_group": "R-3", "cell": {"a": 7.431, "c": 20.101}, "sites": [["Na", "3a", 0, 0, 0], ["Na", "6c", 0, 0, 0.3068], ["Sm", "3b", 0, 0, 0.5], ["Br", "18f", 0.0161, 0.3702, 0.2522]]}}, "notes_on_the_results": {"notes": ["Through its 6 Br, Na1 shares edges with 6 Na, and corners with 6 Sm. Through its 6 Br, Na2 shares a face with 1 Sm, edges with 6 Na, and corners with 3 Sm. Through its 6 Br, Sm shares faces with 2 Na, and corners with 12 Na.", "Another structure of this formula, one built by analogy with a form of Na₃GdBr₆, in space group R3, lies 13 meV per atom below the crystal. That structure has a formation energy of −1.922 eV per atom and 30.5 Å³ per atom, and is listed with 10 atoms in its primitive cell. On its own mesh of k-points, that structure's gap is 4.8 eV in r²SCAN+rVV10.", "No moments survive from a start with parallel spins.", "The band gap is indirect, from a point near k = (0.03, 0.1, 0.33) to the zone-boundary point k = (0.5, 0, 0.5). The least direct gap lies at a point near k = (0.2, 0.16, 0.25). Here k is in the reciprocal axes of the conventional cell."]}, "run_times": {"relaxation_and_ground_state": ["Our DFT code, r²SCAN+rVV10 single point, 2 runs (10 atoms): 9 s (3×3×3 k-mesh, spin-polarised) and 9 s (5×5×5 k-mesh) on 4 vCPUs (AMD EPYC).", "Our DFT code, r²SCAN+rVV10 relaxation (10 atoms, 3×3×3 k-mesh, 5 steps): 13 s on 4 vCPUs (AMD EPYC).", "Our DFT code, r²SCAN+rVV10 single point with band energies, 2 runs (10 atoms, 50 k-points): 6 s (bands at 37 k-points) and 7 s (bands at 47 k-points) on 16 vCPUs (AMD EPYC).", "Our DFT code, r²SCAN+rVV10 single point with band energies (10 atoms, 50 k-points, bands at 19 k-points): 12 s on 4 vCPUs (AMD EPYC).", "Together these used 6.3 vCPU-minutes."]}}